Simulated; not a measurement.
{"material": "amorphous Fe₇₆Co₁₃Ta₁₁", "nominal_atomic_percent": {"Co": 13.0, "Fe": 76.0, "Ta": 11.0}, "how_its_cells_were_made": "The learned potential PET-OMat-S 1.0 cooled 4 melts of about 100 atoms (starting temperature 1600 to 1800 K) at 12 to 120 K/ps, with its pressure corrected to DFT's, to 45% of their starting temperature, and then to 300 K in a few ps. VASP, in r²SCAN at one k-point, with collinear spin from a ferromagnetic start, then relaxed each glass's atoms and volume at 0 K. So fast a quench leaves more disorder than a real glass has, and the composition may really crystallise or unmix.", "cell": "Number 2 of 3. One cell's values scatter about the glass's.", "atoms_in_the_cell": {"Co": 13, "Fe": 76, "Ta": 11}, "structure": {"method": "A learned potential's quench, relaxed in r²SCAN by VASP.", "cubic_cell_side_angstrom": 10.778, "positions_angstrom": {"Co": [[6.13, 8.77, 10.54], [2.74, 2.74, 8.98], [3.58, 10.4, 6.56], [3.6, 4.35, 3.86], [5.11, 3.45, 10.71], [7.26, 0.52, 7.85], [1.6, 4.31, 2.65], [10.18, 4.37, 3.7], [4.42, 7.37, 9.14], [6.67, 2.06, 1.2], [8.88, 0.84, 3.13], [6.16, 4.17, 2.37], [2.75, 9.53, 2.97]], "Fe": [[5.75, 10.75, 5.91], [6.73, 7.14, 8.13], [6.43, 1.69, 3.8], [1.75, 5.74, 0.66], [0.5, 10.65, 3.08], [3.13, 4.14, 6.33], [4.63, 8.07, 6.72], [9.06, 8.59, 0.24], [5.54, 6.24, 3.24], [7.14, 2.72, 9.15], [1.12, 10.31, 6.83], [7.62, 6.88, 10.34], [7.89, 9.41, 9.14], [1.3, 5.58, 4.99], [9.55, 10.43, 7.37], [0.1, 6.37, 2.4], [3.84, 6.27, 5.19], [1.27, 6.99, 9.17], [2.36, 1.74, 6.8], [1.75, 2.93, 4.58], [0.81, 8.32, 3.93], [4.32, 8.33, 1.56], [2.59, 8.39, 5.42], [0.85, 3.58, 7.08], [7.63, 7.65, 4.14], [2.13, 0.21, 4.78], [7.12, 10.07, 3.75], [9.74, 9.7, 4.98], [0.01, 2.25, 2.6], [3.5, 5.1, 9.6], [6.27, 0.51, 10.06], [9.73, 3.27, 9.52], [2.33, 3.22, 0.68], [9.83, 6.71, 4.5], [8.52, 5.17, 8.64], [6.14, 5.06, 9.22], [9.09, 0.75, 9.56], [6.4, 2.23, 6.48], [0.84, 8.39, 1.27], [7.78, 4.28, 0.22], [3.82, 4.81, 1.59], [8.97, 1.98, 0.74], [10.7, 5.68, 7.75], [4.4, 0.28, 3.97], [8.88, 2.4, 7.35], [7.75, 5.2, 4.45], [6.22, 6.59, 5.68], [8.16, 2.94, 4.92], [10.42, 4.08, 1.1], [7.12, 4.5, 6.91], [9.32, 7.66, 8.47], [4.16, 2.1, 5.28], [10.29, 10.66, 0.96], [2.46, 6.4, 7.23], [4.0, 9.84, 10.06], [8.37, 3.32, 2.59], [5.55, 9.53, 8.28], [8.55, 6.57, 6.47], [3.88, 1.46, 10.76], [4.81, 5.67, 7.35], [6.78, 8.3, 1.95], [7.77, 10.5, 1.09], [5.56, 4.17, 5.07], [2.38, 0.38, 8.95], [2.77, 7.81, 10.73], [0.29, 1.48, 8.2], [8.1, 0.64, 5.54], [2.39, 1.42, 2.55], [2.17, 10.42, 0.8], [4.83, 3.39, 7.92], [1.1, 4.31, 9.5], [4.46, 2.52, 2.45], [9.66, 4.44, 5.99], [4.72, 1.04, 8.17], [0.67, 1.7, 10.61], [2.67, 8.79, 8.11]], "Ta": [[5.01, 8.6, 4.17], [10.54, 1.54, 5.4], [9.34, 8.83, 2.67], [5.51, 6.19, 0.59], [7.53, 8.93, 6.41], [0.35, 9.51, 9.45], [2.72, 6.85, 2.89], [0.31, 7.97, 6.66], [10.09, 6.19, 10.51], [5.15, 10.66, 1.7], [8.27, 6.01, 2.1]]}}, "density": {"method": "The volume that VASP's r²SCAN gave after the learned potential's quench.", "known_error": "Against 31 measured amorphous metals it was 3% high on average, and its root-mean-square error in a change was 9%.", "g_per_cm3": 9.29}}